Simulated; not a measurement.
{"material": "amorphous Sb₂₁Se₆₅Te₁₄", "family": "selector and phase-change alloys", "design": {"base": "Se", "second": "Te", "second_percent": 14, "third": "Sb", "third_percent": 21, "fourth": null, "fourth_percent": 0}, "nominal_atomic_percent": {"Sb": 21.0, "Se": 65.0, "Te": 14.0}, "method": "One cell of this glass. A learned potential (a NEP) made a melt of about 100 atoms at 1400 K. The DFT code then cooled it on r²SCAN+rVV10's own forces, from 1200 to 300 K at 14 K/ps under 0.3 GPa, at Γ, with large-core PAW datasets, a cutoff of 300 eV, a smearing of 0.15 eV, steps of 10 fs and a loose convergence of the electrons. It then relaxed the atoms and the volume at 0 K, with its usual datasets. One cell's values scatter about the glass's. The load was chosen to bring six trial glasses near their measured densities when a learned potential cooled them. So fast a quench leaves more disorder than a real glass has, and the composition may really crystallise or unmix. The DFT code calculated the cells in r²SCAN+rVV10 at Γ, without spin. A cell counts as relaxed if no force is over 0.15 eV/Å. A learned potential proposes how the ions follow a strain or a field, and directions in which it slides are pinned. That can leave one cell's modulus a fifth too high. The moduli are Voigt's averages, an upper bound. Neighbours are counted within 0.4 Å of the sum of their covalent radii but not across four-membered rings, and their means are over the atoms. The mean bond length averages each kind of bond's median. The formation energy is from the elements' crystals, in the same build and at the same cutoff but on their own k-meshes, with no correction. The electrons' responses are plain r²SCAN's. ε∞ and the Born charges are by perturbation theory, on a shifted 2×2×2 mesh. The spectrum is the DFT code's, of independent electrons on a 2×2×2 mesh, with the empty bands raised by HSE06's shift. Tauc's line is fitted where α is 100,000 to 400,000 per cm. The index is at 1550 nm, from that spectrum alone. The index leaves out the defects' absorption, below the Tauc gap or under 0.25 eV in r²SCAN. From that cut up to the foot of the range of Tauc's fit, or to 0.2 eV above the cut if that is higher, ε₂ is capped by a curve of Tauc's form, (1 − cut/E)², which is scaled to meet the spectrum there, so that ε₂ falls to zero with no step. That shape is a choice. The cut, and the share of ε₂ that the cap keeps, are the whole glass's. A nearly gapless cell's index can be a fifth from the others'. In plain r²SCAN this cell's gap is 1.16 eV at Γ, but 1.02 eV on the spectrum's mesh, so a gap at Γ overstates its band gap.", "check_against_measurements": "None of these values has been checked against measurements.", "atoms_in_the_cell": {"Sb": 20, "Se": 63, "Te": 14}, "density_g_per_cm3": 4.905, "youngs_modulus_gpa": null, "mean_coordination": 2.247, "mean_bond_length_angstrom": 2.56, "formation_energy_ev_per_atom": -0.051, "static_dielectric_constant": 15.173, "refractive_index": 3.057, "tauc_gap_ev": 1.278, "bulk_modulus_gpa": null, "shear_modulus_gpa": null, "electronic_dielectric_constant": 9.288, "hse06_gap_between_levels_at_gamma_ev": 1.595, "failures": [], "structure_relaxed_by_dft": {"cubic_cell_side_angstrom": 14.602, "positions_angstrom": {"Sb": [[11.295, 6.277, 9.313], [11.257, 10.346, 12.185], [9.552, 4.624, 12.831], [8.866, 3.592, 6.126], [7.706, 7.726, 9.817], [10.274, 11.884, 2.596], [0.613, 2.648, 4.059], [12.758, 0.696, 10.796], [12.361, 2.322, 0.167], [6.729, 4.692, 0.62], [2.991, 9.078, 3.714], [12.829, 9.436, 7.433], [14.185, 11.409, 14.216], [0.313, 6.556, 11.594], [4.13, 6.613, 13.195], [0.097, 13.611, 5.169], [4.351, 11.681, 0.792], [12.452, 6.338, 14.342], [2.684, 0.937, 9.112], [6.153, 3.137, 11.878]], "Se": [[0.352, 1.064, 12.145], [11.477, 11.423, 6.237], [9.125, 3.556, 3.522], [3.955, 3.413, 3.516], [14.359, 0.64, 14.385], [6.083, 13.517, 0.12], [6.651, 9.878, 12.403], [12.788, 3.676, 6.244], [2.127, 3.264, 2.037], [8.65, 14.237, 5.702], [2.893, 4.63, 7.435], [7.444, 9.097, 7.613], [13.67, 0.741, 3.356], [1.818, 4.428, 11.11], [3.64, 6.906, 2.348], [13.772, 6.542, 8.767], [5.464, 8.593, 10.819], [14.089, 10.879, 9.136], [12.661, 13.353, 6.834], [1.677, 6.997, 13.842], [10.463, 5.001, 0.713], [6.617, 13.141, 5.069], [12.197, 12.652, 13.071], [11.409, 9.775, 1.433], [6.907, 5.483, 8.719], [3.93, 0.997, 6.822], [13.183, 3.83, 2.986], [5.683, 0.666, 11.191], [2.47, 13.401, 1.23], [13.743, 12.404, 3.125], [7.761, 2.561, 13.906], [8.736, 12.795, 11.498], [8.748, 0.149, 2.206], [4.754, 3.23, 7.132], [9.855, 9.545, 14.248], [7.88, 10.982, 2.018], [11.054, 6.847, 11.943], [10.722, 8.774, 8.834], [1.39, 9.468, 8.853], [10.252, 13.673, 0.689], [7.488, 6.219, 13.227], [13.51, 9.287, 12.851], [1.927, 7.89, 5.81], [11.007, 2.252, 6.823], [0.187, 1.03, 8.247], [13.867, 4.236, 13.8], [1.49, 12.366, 12.677], [2.665, 12.945, 9.317], [1.641, 11.092, 5.854], [1.862, 5.492, 5.468], [5.751, 7.68, 1.78], [12.511, 3.256, 10.221], [4.323, 4.297, 14.404], [0.767, 9.09, 2.278], [3.23, 10.862, 13.177], [11.043, 1.554, 12.586], [6.534, 12.001, 11.377], [3.852, 5.538, 10.786], [5.487, 6.465, 5.562], [13.219, 7.012, 4.732], [9.676, 6.095, 6.357], [1.848, 8.563, 10.936], [10.377, 1.627, 3.18]], "Te": [[8.612, 14.564, 8.193], [5.272, 1.298, 2.959], [14.247, 6.138, 2.554], [7.199, 10.756, 4.46], [9.831, 12.279, 9.251], [5.04, 8.649, 6.939], [3.379, 14.013, 3.549], [10.706, 7.29, 4.351], [4.415, 0.331, 13.402], [14.271, 3.686, 8.427], [13.619, 9.992, 3.927], [8.221, 3.645, 9.908], [7.242, 6.901, 3.876], [3.58, 12.269, 7.023]]}}, "notes_on_the_results": {"why_null": "Values of youngs_modulus_gpa, bulk_modulus_gpa and shear_modulus_gpa that aren't known to be sound are left out."}, "run_times": ["melt and quench on a learned NEP in LAMMPS, and an anneal on PET-MAD-S 1.6, of which only 4 hot melts are used here, 6 runs (97 to 103 atoms): 835 to 1,078 s each on 4 vCPUs (AMD EPYC).", "r²SCAN+rVV10 dynamics in the DFT code, for one of a quench's four stages, 16 runs (97 to 103 atoms): 175 to 371 s each on one H100.", "r²SCAN+rVV10 relaxation, 4 runs (97 to 103 atoms): 177 to 308 s each on 8 vCPUs (Intel Xeon).", "r²SCAN optical spectrum and HSE06 levels in the DFT code, 4 runs (97 to 103 atoms): 159 to 217 s each on 16 vCPUs (AMD EPYC, Intel Xeon).", "elastic constants in the DFT code, with no result: 367 s on 16 vCPUs (Intel Xeon).", "r²SCAN response to a field in the DFT code, 4 runs (97 to 103 atoms): 21 to 28 s each on one H100.", "r²SCAN+rVV10 force constants in the DFT code, along moves proposed by the learned potential PET-MAD-S 1.6, 4 runs (97 to 103 atoms): 250 to 448 s each on 16 vCPUs (Intel Xeon).", "r²SCAN+rVV10 elastic constants in the DFT code, with the ions' moves proposed by the learned potential PET-MAD-S 1.6, 3 runs (97 to 103 atoms): 223 to 361 s each on 16 vCPUs (AMD EPYC)."]}